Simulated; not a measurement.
{"formula": "HgCoNpO6", "space_group": "P-31c", "property": "effective masses", "method": {"name": "r²SCAN+U without spin–orbit coupling or phonons, as the bare bands' conductivity masses, averaged over each edge's carriers at 300 K", "program": "The DFT code and BoltzTraP2 26.3.1", "known_error": "We have no test on bands as narrow as its electrons', whose masses depend strongly on the functional and the U, and whose real carriers often hop as small polarons."}, "notes": ["A carrier's mass is the harmonic mean over directions.", "The distance to the next band is the least at one k-point, among the states within 0.1 eV of the edge.", "A density-of-states mass gives the effective density of states at 300 K, and can lie under the conductivity mass where a band isn't parabolic.", "In reality an actinide's 5f bands are much changed by spin–orbit coupling and by correlation, which are left out, so the figures for any edge that is made of them are only a rough guide.", "The remaining notes are on the crystal's structure and ground state.", "The ground state's two gaps alone don't show whether spin–orbit coupling has inverted the bands.", "In a compound of low-spin Fe, Co or Ni without moments, the gap in r²SCAN+U can be too wide as well as too narrow.", "With spin–orbit coupling a gap in r²SCAN+U is usually too narrow, unless the bands are inverted, so it needn't be nearer the real one than the gap without."], "caution": "Some of these results are doubtful; see the notes after them.", "structure": {"cell": {"a": 5.176, "c": 9.882}, "sites": [["Hg", "2b", 0, 0, 0], ["Co", "2c", "1/3", "2/3", 0.25], ["Np", "2d", "2/3", "1/3", 0.25], ["O", "12i", 0.0159, 0.3705, 0.1432]], "relaxed_in": "r²SCAN+U (U = 2.3 eV on Co)", "starting_structure": "a calculated one from the Alexandria database"}, "values": {"electron_mass_mₑ": 20, "electron_masses_by_direction_mₑ": {"in the ab plane": 16, "along c": 50}, "electron_density_of_states_mass_mₑ": 16, "effective_density_of_conduction_states_at_300_K_per_cm3": 1.6e+21, "conduction_bottom_at": "Γ", "distance_to_the_next_conduction_band_eV": 0.0, "hole_mass_mₑ": 1.8, "hole_masses_by_direction_mₑ": {"in the ab plane": 2.1, "along c": 1.4}, "hole_density_of_states_mass_mₑ": 3.1, "effective_density_of_valence_states_at_300_K_per_cm3": 1.4e+20, "valence_top_at": "Γ", "distance_to_the_next_valence_band_eV": 0.0}, "ground_state": {"method": "r²SCAN+U", "program": "dft", "energy_above_hull_meV_per_atom": 104, "magnetic_order": "none"}, "notes_on_the_results": {"notes": ["Two bands meet at the valence top, to within 5 meV.", "The gap of these bands, 0.45 eV, is well under HSE06's with spin–orbit coupling, 1.63, so their edges may be other states than the real ones, or have other shapes."]}, "run_times": {"this_property": ["r²SCAN+U single point with band energies, 5 runs (18 atoms, 196 k-points): from 8 s (bands at 40 k-points) to 22 s (bands at 320 k-points) on 16 vCPUs, summing to 78 s.", "BoltzTraP2, band interpolation and Boltzmann transport (18 atoms, 6 bands, 283 irreducible k-points): 5 s on 4 vCPUs (AMD EPYC).", "Together these used 21 vCPU-minutes."]}}